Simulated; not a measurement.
{"material": "amorphous Hf₀.₈Y₀.₂O₁.₁₆N₀.₅ on monolayer WSe₂", "family": "amorphous insulators on monolayer channels", "design": {"channel": "WSe2", "host": "Hf", "guest": "Y", "share": 0.2, "nitrogen": 0.3}, "what": "one cell of amorphous Hf₀.₈Y₀.₂O₁.₁₆N₀.₅", "formula": "Hf32Y8N20O46", "method": "Quenched from the melt with the learned potential PET-MAD, which also gave the vibrations, and relaxed with its cell in r²SCAN (our DFT code). The gap with vibrations is from one snapshot, so its difference from the gap at rest is noisy. A gap is at Γ. It passes over one filled level for every 20 anions, and up to as many empty ones that are spread over fewer than ten atoms. The optical permittivity is from r²SCAN in VASP.", "check_against_measurements": {"summary": "This method failed its check, against 20 barriers for holes by photoemission on MoS₂ and WS₂ of one or more layers. A change of insulator was 1.31 eV off (root mean square), where 0.5 was allowed and predicting no change gives 1.28. The values were 1.0 eV off, and the worst, one each of TiO₂ and ZnO, 2.5 eV. Three changes of channel on silica were 0.95 eV off, against 0.57. Six conduction edges by internal photoemission were from 0.4 eV too low to 1.4 eV too high. These figures are from before hydrogen was tethered to the anions in the melt. The channel's gap, which the barrier for electrons subtracts, is unchecked, as are the density, the permittivity and the bonds.", "properties": {}}, "caveats": ["By our own rule, a cell is partly crystallised if its cations' strongest Bragg peak is over half a perfect crystal's. Glassy ones have 0.15 to 0.4 of it, and some lie between.", "The hybrid's gaps of these glasses can miss those of real films by about 2 eV either way. Silica's is 9.9 eV against a measured 8.9 (Afanas'ev and Stesmans, 2000)."], "quench_ps": 13.8, "partly_crystallised": false, "density_g_cm3": 8.666, "optical_permittivity_zz": 4.946, "gap_ev": {"r2scan": 3.089, "hse06": 3.853, "dielectric_dependent_pbe0": 4.226, "dielectric_dependent_pbe0_with_vibrations": 4.084}, "cations": {"Hf": {"anions_around": 6.094, "median_bond_angstrom": 2.142}, "Y": {"anions_around": 7.125, "median_bond_angstrom": 2.33}}, "largest_force_left_ev_angstrom": 0.039, "structure_from_learned_potential": {"lattice_angstrom": [[11.271, 0.0, 0.0], [0.0, 11.271, 0.0], [0.0, 0.0, 11.271]], "sites_fractional": [["O", 0.5976, 0.3185, 0.6523], ["O", 0.6701, 0.3023, 0.9134], ["O", 0.1524, 0.2095, 0.9348], ["O", 0.3615, 0.7701, 0.5801], ["N", 0.4485, 0.6772, 0.0581], ["N", 0.8832, 0.9976, 0.241], ["Y", 0.9709, 0.7986, 0.3825], ["Y", 0.8019, 0.6737, 0.6878], ["Hf", 0.4171, 0.9112, 0.677], ["O", 0.6229, 0.5328, 0.9703], ["Hf", 0.3041, 0.1867, 0.0629], ["O", 0.6315, 0.8598, 0.0523], ["N", 0.2449, 0.9661, 0.6965], ["Hf", 0.9904, 0.5404, 0.5057], ["Hf", 0.1721, 0.0924, 0.5776], ["O", 0.795, 0.0426, 0.4923], ["Hf", 0.0117, 0.2364, 0.0434], ["Y", 0.3074, 0.551, 0.7289], ["N", 0.7413, 0.4827, 0.223], ["O", 0.8017, 0.8447, 0.5922], ["Hf", 0.996, 0.4376, 0.8116], ["Hf", 0.9942, 0.9619, 0.1011], ["Hf", 0.5136, 0.8031, 0.182], ["O", 0.9019, 0.8287, 0.019], ["N", 0.9175, 0.0832, 0.9873], ["N", 0.9717, 0.2838, 0.2221], ["Hf", 0.8844, 0.1676, 0.3397], ["O", 0.1693, 0.4629, 0.8521], ["O", 0.3457, 0.5867, 0.316], ["N", 0.7125, 0.1885, 0.213], ["Hf", 0.6457, 0.3258, 0.3256], ["O", 0.3974, 0.8198, 0.3256], ["O", 0.4871, 0.591, 0.7926], ["O", 0.79, 0.0135, 0.7723], ["Y", 0.6407, 0.1325, 0.5966], ["N", 0.5317, 0.2194, 0.4386], ["Hf", 0.577, 0.43, 0.8176], ["N", 0.0044, 0.4638, 0.0473], ["O", 0.3747, 0.8971, 0.0869], ["Hf", 0.1765, 0.4848, 0.0299], ["N", 0.4225, 0.2847, 0.9572], ["O", 0.1166, 0.0973, 0.1391], ["O", 0.952, 0.4154, 0.64], ["Hf", 0.7241, 0.6013, 0.3689], ["Hf", 0.3767, 0.2077, 0.7929], ["Hf", 0.6912, 0.8841, 0.4581], ["Hf", 0.3093, 0.7753, 0.9671], ["N", 0.3203, 0.0694, 0.9148], ["O", 0.0515, 0.9318, 0.5153], ["N", 0.4502, 0.8444, 0.849], ["Hf", 0.9137, 0.9757, 0.6434], ["O", 0.1394, 0.8991, 0.97], ["Hf", 0.5666, 0.7006, 0.906], ["Hf", 0.577, 0.244, 0.061], ["O", 0.4982, 0.0841, 0.7473], ["O", 0.0039, 0.8643, 0.7583], ["O", 0.6076, 0.9474, 0.2878], ["O", 0.2928, 0.3491, 0.4221], ["N", 0.0758, 0.1537, 0.4058], ["O", 0.2611, 0.2167, 0.6574], ["O", 0.2185, 0.7156, 0.8096], ["O", 0.0403, 0.098, 0.7044], ["Hf", 0.2412, 0.5196, 0.4377], ["Hf", 0.9206, 0.4592, 0.213], ["O", 0.7839, 0.7782, 0.3508], ["O", 0.8098, 0.55, 0.5266], ["O", 0.54, 0.9645, 0.5366], ["O", 0.9415, 0.6003, 0.8112], ["Y", 0.037, 0.7319, 0.913], ["O", 0.1419, 0.6806, 0.4019], ["Hf", 0.4619, 0.6793, 0.4376], ["Y", 0.4522, 0.0666, 0.3507], ["N", 0.5989, 0.4662, 0.4475], ["Y", 0.24, 0.7299, 0.2399], ["O", 0.9194, 0.3022, 0.8959], ["O", 0.0846, 0.4433, 0.3704], ["O", 0.6179, 0.7226, 0.5089], ["O", 0.2827, 0.0167, 0.4473], ["Hf", 0.7916, 0.1758, 0.8655], ["O", 0.4678, 0.1049, 0.1183], ["N", 0.8005, 0.2962, 0.4349], ["Hf", 0.1582, 0.2901, 0.3079], ["N", 0.5752, 0.6631, 0.2767], ["Hf", 0.1659, 0.0291, 0.3137], ["O", 0.2897, 0.1525, 0.2593], ["O", 0.2123, 0.3394, 0.1363], ["O", 0.1564, 0.5492, 0.5982], ["O", 0.4114, 0.3814, 0.7274], ["O", 0.1021, 0.8733, 0.2445], ["Hf", 0.5718, 0.531, 0.1419], ["Hf", 0.7656, 0.3818, 0.5932], ["Hf", 0.4847, 0.9947, 0.9584], ["Hf", 0.4714, 0.3692, 0.5282], ["O", 0.9775, 0.7021, 0.5664], ["Hf", 0.7693, 0.907, 0.9207], ["N", 0.7149, 0.7676, 0.8346], ["O", 0.3872, 0.5412, 0.5431], ["O", 0.7164, 0.4963, 0.7357], ["N", 0.6646, 0.0684, 0.9747], ["O", 0.7933, 0.2272, 0.6935], ["Y", 0.1525, 0.7853, 0.6241], ["Hf", 0.1501, 0.032, 0.8488], ["O", 0.9231, 0.5966, 0.335], ["Hf", 0.7199, 0.0235, 0.164], ["N", 0.5265, 0.3663, 0.1821], ["N", 0.1874, 0.6619, 0.0572]]}, "structure_after_r2scan": {"lattice_angstrom": [[11.255, -0.132, 0.015], [-0.132, 11.627, 0.236], [0.015, 0.236, 10.898]], "sites_fractional": [["O", 0.5592, 0.2804, 0.686], ["O", 0.679, 0.3079, 0.921], ["O", 0.1541, 0.2072, 0.9308], ["O", 0.3578, 0.7628, 0.5872], ["N", 0.4454, 0.6752, 0.0574], ["N", 0.8937, 0.0015, 0.2554], ["Y", 0.964, 0.7966, 0.3866], ["Y", 0.8037, 0.6773, 0.6822], ["Hf", 0.4188, 0.9063, 0.6746], ["O", 0.6172, 0.5353, 0.972], ["Hf", 0.3053, 0.1941, 0.0592], ["O", 0.6282, 0.8552, 0.0388], ["N", 0.2495, 0.9629, 0.6985], ["Hf", 0.9932, 0.5402, 0.5053], ["Hf", 0.188, 0.0921, 0.5756], ["O", 0.7954, 0.0541, 0.4954], ["Hf", 0.0125, 0.2313, 0.0415], ["Y", 0.3057, 0.559, 0.7255], ["N", 0.7327, 0.4852, 0.2233], ["O", 0.8264, 0.8451, 0.5625], ["Hf", 0.9846, 0.4506, 0.8296], ["Hf", 0.9942, 0.9619, 0.1019], ["Hf", 0.517, 0.7968, 0.1786], ["O", 0.8959, 0.8361, 0.0194], ["N", 0.9042, 0.0852, 0.9988], ["N", 0.9843, 0.2737, 0.222], ["Hf", 0.8899, 0.1728, 0.3534], ["O", 0.1599, 0.4771, 0.861], ["O", 0.3419, 0.5969, 0.3078], ["N", 0.714, 0.1883, 0.2211], ["Hf", 0.6481, 0.325, 0.33], ["O", 0.4063, 0.8187, 0.329], ["O", 0.4875, 0.5934, 0.7887], ["O", 0.7928, 0.0214, 0.7639], ["Y", 0.6375, 0.1209, 0.6052], ["N", 0.5334, 0.213, 0.4444], ["Hf", 0.5642, 0.4307, 0.8281], ["N", 0.9949, 0.4566, 0.0526], ["O", 0.3739, 0.8885, 0.0873], ["Hf", 0.1655, 0.4933, 0.0419], ["N", 0.4352, 0.2909, 0.9501], ["O", 0.1193, 0.0918, 0.1328], ["O", 0.9441, 0.4276, 0.6508], ["Hf", 0.7267, 0.602, 0.3645], ["Hf", 0.405, 0.212, 0.783], ["Hf", 0.6937, 0.8843, 0.4474], ["Hf", 0.3081, 0.7704, 0.9662], ["N", 0.3297, 0.0805, 0.9128], ["O", 0.0589, 0.9334, 0.5046], ["N", 0.4473, 0.8399, 0.8487], ["Hf", 0.9205, 0.9777, 0.6374], ["O", 0.1356, 0.9028, 0.969], ["Hf", 0.5656, 0.7018, 0.9004], ["Hf", 0.5791, 0.2432, 0.065], ["O", 0.5039, 0.0592, 0.7574], ["O", 0.9914, 0.8585, 0.7525], ["O", 0.6147, 0.9471, 0.2771], ["O", 0.2975, 0.3536, 0.4193], ["N", 0.0791, 0.1562, 0.4169], ["O", 0.2995, 0.2087, 0.6345], ["O", 0.2108, 0.7175, 0.8091], ["O", 0.0526, 0.0932, 0.7011], ["Hf", 0.2424, 0.5171, 0.4313], ["Hf", 0.9115, 0.4415, 0.2328], ["O", 0.7796, 0.7741, 0.3372], ["O", 0.8096, 0.5578, 0.5278], ["O", 0.5462, 0.9583, 0.5325], ["O", 0.9261, 0.6063, 0.8259], ["Y", 0.03, 0.737, 0.9176], ["O", 0.138, 0.676, 0.4029], ["Hf", 0.4613, 0.6833, 0.4426], ["Y", 0.4545, 0.0681, 0.34], ["N", 0.6094, 0.4429, 0.4711], ["Y", 0.2376, 0.7427, 0.2435], ["O", 0.9201, 0.2971, 0.8924], ["O", 0.0852, 0.4422, 0.3623], ["O", 0.6196, 0.7286, 0.5125], ["O", 0.2845, 0.0105, 0.4402], ["Hf", 0.7873, 0.1799, 0.8641], ["O", 0.4629, 0.1055, 0.1193], ["N", 0.8269, 0.3276, 0.4132], ["Hf", 0.1614, 0.2897, 0.3074], ["N", 0.5703, 0.6556, 0.2811], ["Hf", 0.1518, 0.0301, 0.3177], ["O", 0.2832, 0.1573, 0.26], ["O", 0.2166, 0.3415, 0.1287], ["O", 0.1586, 0.5366, 0.5954], ["O", 0.3976, 0.3942, 0.7291], ["O", 0.0988, 0.8752, 0.2465], ["Hf", 0.562, 0.526, 0.1468], ["Hf", 0.7595, 0.3898, 0.5894], ["Hf", 0.4846, 0.9933, 0.9548], ["Hf", 0.4595, 0.3552, 0.5354], ["O", 0.9843, 0.6938, 0.5732], ["Hf", 0.7652, 0.9062, 0.9142], ["N", 0.7107, 0.7775, 0.8189], ["O", 0.3919, 0.5373, 0.5359], ["O", 0.7049, 0.486, 0.7323], ["N", 0.6602, 0.072, 0.9749], ["O", 0.7812, 0.2358, 0.6846], ["Y", 0.153, 0.7899, 0.6228], ["Hf", 0.1639, 0.0369, 0.8525], ["O", 0.9205, 0.5927, 0.3303], ["Hf", 0.7366, 0.0352, 0.1611], ["N", 0.5246, 0.3593, 0.1878], ["N", 0.177, 0.6669, 0.0638]]}, "run_times": ["r²SCAN and HSE06 on the channel in our DFT code, 2 runs (3 to 12 atoms): 24 to 45 s each on 16 vCPUs (AMD EPYC, Intel Xeon).", "melt, quench and vibrations of the glass with PET-MAD, 6 runs (106 atoms): 1,800 to 2,693 s each on 4 vCPUs (AMD EPYC).", "r²SCAN relaxation of the glass in our DFT code, 6 runs (106 atoms): 135 to 585 s each on 16 vCPUs (AMD EPYC).", "levels of the glass in our DFT code, once with HSE06 and twice with dielectric-dependent PBE0, 6 runs (106 atoms): 565 to 1,145 s each on 16 vCPUs (AMD EPYC).", "melt and quench of the film with PET-MAD, 16 runs (131 atoms): 1,920 to 2,799 s each on 4 vCPUs (AMD EPYC).", "relaxation of the sheet on the film with PET-MAD and D3, 16 runs (167 atoms): 515 to 703 s each on 4 vCPUs (AMD EPYC).", "r²SCAN+rVV10 relaxation of the stack in our DFT code, 16 runs (167 atoms): 125 to 230 s each on 16 vCPUs (AMD EPYC)."]}